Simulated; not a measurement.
{"formula": "K4CaU3O12", "space_group": "Im-3m", "property": "Seebeck coefficient against doping and temperature", "of": {"carriers": "electrons"}, "method": {"name": "Boltzmann equation at a constant relaxation time, on HSE06's bands with spin–orbit coupling, as our own script fitted them to its levels and r²SCAN's", "program": "The DFT code and BoltzTraP2 26.3.1", "known_error": "In our only tests with gaps over 1 eV in r²SCAN, on three oxides and TiCoSb, whose gaps reach 2.2 eV, it fell short of all 14 measured coefficients, typically by a third."}, "notes": ["BoltzTraP2 interpolated the bands from 37 k-points that symmetry leaves distinct, and misses further points near the edges by about 2 meV.", "Each mass is that of one parabolic band with as many electrons and the same conductivity or Seebeck coefficient.", "While one sign of carrier conducts, the coefficient depends on how the relaxation time changes with energy, and not on its length. The second set of values has scattering in proportion to the density of states, which in doped crystals missed measurements by more, nearly always falling short, and sometimes had the wrong sign.", "Doping only moves the Fermi level in the static crystal's bands, which is crude at 10²¹ per cm³. Phonon drag and polarons are left out, and whether the crystal can be so doped or so heated isn't calculated.", "The remaining notes are on the crystal's structure and ground state.", "Where empty 5f levels set the gap, that in r²SCAN can be far narrower than a hybrid functional's, and we haven't tested it against measurement.", "With spin–orbit coupling a gap in r²SCAN is usually too narrow, so it needn't be nearer the real one than the gap without."], "caution": "Some of these results are doubtful; see the notes after them.", "structure": {"cell": {"a": 8.602}, "sites": [["K", "8c", 0.25, 0.25, 0.25], ["Ca", "2a", 0, 0, 0], ["U", "6b", 0, 0.5, 0.5], ["O", "12d", 0.25, 0, 0.5], ["O", "12e", 0.2734, 0, 0]], "relaxed_in": "r²SCAN", "starting_structure": "a measured one from the Crystallography Open Database"}, "values": {"seebeck_coefficient_microvolt_per_K": null}, "ground_state": {"method": "r²SCAN", "program": "dft", "energy_above_hull_meV_per_atom": 0, "magnetic_order": "none"}, "notes_on_the_results": {"notes": ["The fit to HSE06's levels misses by more than our check allows. So the figures are only a guide, and aren't counted as this crystal's values.", "The bands are r²SCAN's, corrected by a fit to HSE06's own levels at 40 k-points. Near the edges the fit misses a point that is left out of it by about 47 meV, on average.", "The bands have a gap of 3.34 eV, against a gap of 1.81 eV in r²SCAN with spin–orbit coupling. HSE06 places f bands only roughly, so these results would be unreliable if the narrow f bands of U lay near a band edge, which this calculation doesn't tell.", "Within 0.3 eV of their bottom, the conduction bands have minima at Γ (one valley, shared by 2 bands), at H (one valley, 0.04 eV higher), at Γ (one valley, 0.14 eV higher), at a point near k = (0.45, 0.17, 0.15) (one valley, 0.19 eV higher) and further off at other points. Here k is in the reciprocal axes of the conventional cell. Near the conduction band's bottom the fit misses one of HSE06's own levels by 111 meV, so a valley there may be only the fit's, and the electrons' masses and coefficients may be well off. Valleys with a barrier of under 15 meV between them count as one.", "The electrons are so heavy that their band is probably the f band of U, so these values are unreliable.", "The highest power factor is sought among the dopings of 10¹⁷ to 10²¹ per cm³ that give the coefficient the carriers' own sign, and leave the Fermi level within 0.5 eV of the gap. At 600 and 900 K it is still rising at one of those limits."]}, "run_times": {"this_property": ["r²SCAN+SOC single point with band energies, 5 runs (20 atoms, 3×3×3 k-mesh): from 11 s (bands at 8 k-points) to 25 s (bands at 43 k-points) on 16 vCPUs (AMD EPYC), summing to 73 s.", "Gaussian-process model of a hybrid's correction to the bands, 4 runs: 1 to 2 s each on 4 vCPUs (AMD EPYC), summing to 6 s.", "HSE06+SOC single point with band energies, 6 runs (20 atoms, 3×3×3 k-mesh, light settings): from 2.9 min (bands at 5 k-points) to 11 min (bands at 8 k-points) on 32 vCPUs (AMD EPYC), summing to 31 min.", "BoltzTraP2, band interpolation and Boltzmann transport (20 atoms, 19 bands, 37 irreducible k-points): 5 s on 4 vCPUs (AMD EPYC).", "BoltzTraP2, band interpolation and search for valleys (20 atoms, 19 bands, 37 irreducible k-points): 2 s on 4 vCPUs (AMD EPYC).", "Together these used 17 vCPU-hours."]}}